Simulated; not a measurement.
{"formula": "TlHgAsS3", "space_group": "Cmce", "property": "lattice thermal conductivity", "of": {"temperature_K": 600}, "method": {"name": "the phonons' Boltzmann equation with three-phonon, four-phonon and isotope scattering, and wave-like tunnelling between branches, on forces from r²SCAN+rVV10", "program": "The DFT code, phono3py 4.13 and FourPhonon 1.3, with our own scripts for the force constants", "known_error": "In our tests near 300 K, some in PBEsol, crystals that were too anharmonic for this method or had imaginary modes came out at 0.3 to 4 times the measured value."}, "notes": ["Wavevectors q are in the reciprocal axes of the conventional cell.", "The vibrations are calculated without spin–orbit coupling, which can shift them with such heavy atoms.", "The remaining notes are on the crystal's structure and ground state.", "The gap in r²SCAN+rVV10 is typically 20 to 30% too narrow, by our tests."], "caution": "Some of these results are doubtful; see the notes after them.", "values": {"conductivity_W_per_m_K": null}, "structure": {"cell": {"a": 8.156, "b": 9.096, "c": 16.223}, "sites": [["Tl", "8f", 0, 0.1627, 0.0498], ["Hg", "8e", 0.25, 0.3313, 0.25], ["As", "8f", 0, 0.0768, 0.3917], ["S", "8f", 0, 0.1403, 0.2591], ["S", "16g", 0.2191, 0.0774, 0.606]], "relaxed_in": "r²SCAN+rVV10", "starting_structure": "a measured one from the Crystallography Open Database"}, "ground_state": {"method": "r²SCAN+rVV10", "program": "dft", "energy_above_hull_meV_per_atom": 1, "magnetic_order": "none"}, "notes_on_the_results": {"notes": ["The conductivity isn't settled, since at 600 K the calculated widths of its phonons are on average 14.5% of their frequencies, and we trust this perturbation theory only up to 8%. Without four-phonon scattering, whose calculated rates are unsure once they are so high, the mean width would be 8.9%. The fitted force constants give no imaginary phonon.", "The solution itself came to 0.32 W/(m K), as a mean over directions. That and the figures below may be far off, and count as no values. In our tests, crystals that were too anharmonic mostly came out at 0.4 to 0.9 times their measured conductivities, but CuI at 4 times. The force constants were fitted to the forces in 58 randomly displaced supercells, with Born charges found by perturbation theory with r²SCAN.", "By direction, the solution came to 0.33 W/(m K) along a, 0.39 along b and 0.25 along c.", "The heat capacity is 1.62 MJ/(m³ K). In displacements as large as classical thermal motion's, the cubic forces are 29% of the harmonic ones. The strongest bonds set that figure, which says little of a loosely held atom. Over all the modes, most of which carry little heat, the phonons' widths are on average 14.5% of their frequencies, and would be 8.9% without four-phonon scattering. Four-phonon collisions make 38% of the scattering of those that carry the heat.", "Half of the heat is carried by phonons below 21 cm⁻¹, and nine tenths below 116, in a spectrum that reaches 382 and whose widest gap runs from 336 to 371. Half is carried by free paths of over 4.3 nm, in modes that hold 0.76% of the heat capacity. Half is carried by phonons that are faster than 1.1 km/s, and half by those that live longer than 3.9 ps. These medians follow whichever modes still carry the heat, so more scattering can raise them.", "By frequency, in steps of 20 cm⁻¹ from zero, the shares of the heat are 48, 27, 9, 1, 3, 3, 3, 0, 0 and 2%, with 4% above 200. By branch, counted from the lowest at each wavevector, the first 6 carry 23, 21, 9, 5, 3 and 0%, and the other 66 together 38%.", "These are the 8 modes with the largest shares of the heat on this mesh of 294 wavevectors, each with its number of equivalent wavevectors, its frequency, speed and lifetime, and their joint share: branch 2 at q = (0, 1/7, 0), ×2, 9 cm⁻¹, 1.6 km/s, 28 ps, 3.4%; branch 3 at q = (0, 1/7, 0), ×2, 13 cm⁻¹, 2.4 km/s, 9.9 ps, 2.8%; branch 3 at q = (1/7, 0, 0), ×2, 15 cm⁻¹, 2.4 km/s, 8.5 ps, 2.8%; branch 1 at q = (0, 1/7, 0), ×2, 8 cm⁻¹, 1.5 km/s, 24 ps, 2.6%; branch 1 at q = (1/7, 1/7, 0), ×4, 9 cm⁻¹, 1.1 km/s, 23 ps, 2.5%; branch 2 at q = (1/7, 0, 0), ×2, 10 cm⁻¹, 1.6 km/s, 17 ps, 2.5%; branch 1 at q = (1/7, 1/7, 1/3), ×8, 12 cm⁻¹, 1.1 km/s, 11 ps, 2.2%; branch 2 at q = (1/7, 1/7, 0), ×4, 11 cm⁻¹, 1.3 km/s, 12 ps, 2.1%. The modes nearest Γ also stand for the longer waves that the mesh misses, so their shares, and those of the lowest frequencies, depend on the mesh. The four-phonon rates are sampled at random, so the lifetime and share of a mode that is scattered mostly that way can be far off.", "It would be 39% higher without four-phonon scattering, the same with one isotope of each element, and the same by relaxation times, which treat every collision as resisting the flow. Tunnelling between modes gives 54% of it, or 0.18 W/(m K), which is left out of the shares of the heat above. Our own correction for the longest sound waves, which phono3py's mesh samples poorly, gives 6% of the conductivity. In grains of 100 nm, whose walls scatter every phonon, it is 0.31 W/(m K), or 97% as much. That includes 0.18 W/(m K) of tunnelling, which was calculated again with the walls' scattering added to the modes' widths. Of the heat in those grains, tunnelling aside, half is carried below 22 cm⁻¹ and nine tenths below 120, and the lowest three branches carry 49%. With tunnelling, the conductivity within such a grain is 0.32 W/(m K) along a, 0.37 along b and 0.25 along c. Tunnelling isn't calculated again for the mean values without four-phonon scattering and with one isotope of each element, but is held at 0.18 W/(m K).", "By the fitted force constants, the lowest optical mode at Γ is 19 cm⁻¹, moving the atoms mostly along a, with 79% of its kinetic energy on Hg and 11% on S; and the lowest mode of the waves that double the cell, at q = (0, 0, 1/2), is 12 cm⁻¹, moving the atoms mostly along a, with 45% of its kinetic energy on Hg, 31% on Tl, 14% on S and 10% on As. Under 40 cm⁻¹ the fit can be off by tens of cm⁻¹, and can hide a weak instability. A mode can be low because its atoms are heavy, so these shares needn't show which atom is held most loosely.", "At 600 K its phonons are strongly damped. Heat then also shifts their frequencies, which is left out, and can change the value by a third or more.", "A separate calculation of its harmonic spectrum, by frozen waves, found no imaginary mode at its own wavevectors.", "The remaining notes are on the crystal's structure and ground state.", "Learned potentials relaxed some other structures of this formula and put them higher, and DFT didn't calculate them, so one may still be lower."]}, "run_times": {"this_property": ["Drawing of randomly displaced supercells: 2 s on 4 vCPUs (AMD EPYC).", "r²SCAN+rVV10 single point, 62 runs: from 12 s (96 atoms, 2 k-points) to 1.9 min (120 atoms, 2×2×2 k-mesh) on 16 vCPUs, summing to 33 min.", "r²SCAN DFPT permittivity and Born charges with their ground state (24 atoms, 30 k-points, further k-points of its own for the field's response): 61 s on 16 vCPUs (AMD EPYC).", "phono3py and FourPhonon, phonon Boltzmann transport with three-phonon scattering and randomly sampled four-phonon processes, after a fit of force constants to given forces (24 atoms, 294 three-phonon q-points): 5.4 min on 16 vCPUs (AMD EPYC).", "Together these used 11 vCPU-hours."]}}